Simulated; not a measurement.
{"formula": "Fe3OF5", "space_group": "Pmn2_1", "property": "band gap and magnetic moments under pressure", "method": {"name": "r²SCAN+U (U = 2.5 eV on Fe), from cells of slightly less and more volume with the shape and atoms relaxed, at 0 K", "program": "dft", "known_error": "In our tests of r²SCAN on nine mostly stiff crystals without moments, the gap's dE/d ln V was on average 1.0 eV from the measured one and its dE/dP 7 meV per GPa, though a soft crystal's error per GPa can be many times that, and those tests say nothing of a magnet's slopes."}, "notes": ["The remaining notes are on the crystal's structure and ground state.", "In our tests on five chlorides and bromides, the gap in r²SCAN with a U was up to 1.5 eV too narrow. We have tested no fluoride, whose gap may be several eV too narrow.", "r²SCAN+U can choose the wrong magnetic order, or give one to a crystal that really has none."], "caution": "Some of these results are doubtful; see the notes after them.", "structure": {"cell": {"a": 3.149, "b": 4.748, "c": 14.194}, "sites": [["Fe", "2a", 0, 0.2107, 0], ["Fe", "2a", 0, 0.2315, 0.3489], ["Fe", "2a", 0, 0.2672, 0.6774], ["O", "2a", 0, 0.9485, 0.4466], ["F", "2a", 0, 0.5294, 0.2465], ["F", "2a", 0, 0.5412, 0.9166], ["F", "2a", 0, 0.569, 0.576], ["F", "2a", 0, 0.9491, 0.1093], ["F", "2a", 0, 0.9608, 0.7729]], "relaxed_in": "r²SCAN+U (U = 2.5 eV on Fe)", "starting_structure": "a calculated one from the Alexandria database"}, "values": {"gap_slope_with_pressure_meV_per_GPa": -5.7, "gap_slope_with_log_volume_eV": 0.71, "least_direct_gap_slope_with_log_volume_eV": 0.71, "log_moment_slope_with_log_volume": 0.1, "hydrostatic_bulk_modulus_GPa": 123}, "ground_state": {"method": "r²SCAN+U", "program": "dft", "energy_above_hull_meV_per_atom": 23, "band_gap_eV": 0.71, "magnetic_order": "antiferromagnetic"}, "notes_on_the_results": {"notes": ["With 2% less and more volume (steps of 0.02 in ln V), and the shape and atoms relaxed, in the same magnetic order, the pressure changes by +2.57 and −2.37 GPa, which is a bulk modulus of 123 GPa. Each 1% of volume changes a by 0.22%, b by 0.35% and c by 0.44%.", "The r²SCAN+U gap changes by −11 meV when squeezed and by +17 meV when stretched, so dE/d ln V is 0.71 eV and dE/dP is −5.7 meV per GPa.", "The gap stays direct, so the least direct gap has nearly the same slope.", "The integral of the spin density's size, which is 1.37 μB per atom, changes by −0.20% when squeezed and by +0.20% when stretched, so d ln m/d ln V is 0.10.", "A slope of under 1 eV in the volume is within the method's error, so even its sign is unsure.", "The remaining notes are on the crystal's structure and ground state.", "Another structure of this formula, one from the Materials Project in space group C2/m, lies 9 meV per atom below the crystal.", "In rougher runs, whose k-points may differ, another magnetic order lies only 3.4 meV per Fe above the one that is given, and has a gap in r²SCAN+U that is about 0.4 eV wider."]}, "run_times": {"this_property": ["r²SCAN+U relaxation in a fixed cell, 8 runs (18 atoms, 180 k-points, spin-polarised): from 43 s (2 steps) to 2.8 min (5 steps) on 16 vCPUs, summing to 14 min.", "r²SCAN+U single point with band energies, 3 runs (18 atoms, 180 k-points, bands at 51 k-points, spin-polarised): 26 to 47 s each on 16 vCPUs, summing to 1.7 min.", "Together these used 4.3 vCPU-hours."]}}